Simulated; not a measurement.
{"formula": "HoCuP2", "space_group": "P4/nmm", "property": "Seebeck coefficient against doping and temperature", "of": {"carriers": "holes"}, "method": {"name": "Boltzmann equation at a constant relaxation time, on HSE06's bands without spin–orbit coupling, as our own script fitted them to its levels and r²SCAN's", "program": "Our DFT code and BoltzTraP2 26.3.1", "known_error": "In our tests on five undoped semimetals at 300 K, it had the wrong sign in two, and missed the measured coefficients by 8 to 79 μV/K, while it gave another, Fe₂VAl, a false gap of about 1 eV. In later tests with our DFT code on ScAs and WSi₂, whose bands overlap by over 1 eV, it had the right signs, and missed their small coefficients by up to 7 μV/K. Our only test on a doped crystal whose bands overlap by over 0.1 eV in r²SCAN was Cu₃SbSe₄, which is really a semiconductor, and there it missed measured coefficients by up to 370 μV/K. Those tests were with spin–orbit coupling."}, "notes": ["Each mass is that of one parabolic band with as many holes and the same conductivity or Seebeck coefficient. Those are of the holes alone, and count the undoped crystal's own among them.", "While one sign of carrier conducts, the coefficient depends on how the relaxation time changes with energy, and not on its length. The second set of values has scattering in proportion to the density of states, which in doped crystals missed measurements by more, nearly always falling short, and sometimes had the wrong sign. Among undoped semimetals it had the measured sign in CoSi, NbP, NbAs, TaAs and ScAs, but on r²SCAN's bands not in Fe₂VAl.", "Doping only moves the Fermi level in the static crystal's bands, which is crude at 10²¹ per cm³. Phonon drag and polarons are left out, and whether the crystal can be so doped or so heated isn't calculated.", "The remaining notes are on the crystal's structure and ground state.", "A real form can lie above another if it is made at high pressure or temperature. DFT can also misrank two forms, as r²SCAN puts rutile above anatase, and hcp Co above bcc.", "Ho is calculated as trivalent, with its 4f electrons held in the core, so their moment and levels are left out. Its PAW file is pslibrary's, regenerated with an added f projector that was set by agreement with VASP."], "caution": "Some of these results are doubtful; see the notes after them.", "structure": {"origin_choice": 2, "cell": {"a": 3.696, "c": 9.693}, "sites": [["Ho", "2c", 0.25, 0.25, 0.2689], ["Cu", "2a", 0.75, 0.25, 0], ["P", "2b", 0.75, 0.25, 0.5], ["P", "2c", 0.25, 0.25, 0.8456]], "relaxed_in": "r²SCAN", "starting_structure": "a calculated one from the Materials Project"}, "values": {"seebeck_coefficient_microvolt_per_K": null}, "ground_state": {"method": "r²SCAN", "program": "our DFT code", "energy_above_hull_meV_per_atom": 22, "magnetic_order_without_4f_moments": "none"}, "notes_on_the_results": {"notes": ["The interpolation misses further points by about 20 meV, which is more than our check allows. So the figures are only a guide, and aren't counted as this crystal's values.", "The bands are r²SCAN's, corrected by a fit to HSE06's own levels at 83 k-points. Near the edges the fit misses a point that is left out of it by about 20 meV, on average.", "The bands have an overlap of 1.35 eV, against an overlap of 1.15 eV in r²SCAN. A narrow gap or an overlap can change much with the method, and these results with it. The 4f electrons of Ho are held in the core. That leaves out their moments, which would scatter the carriers, and their levels, which may lie in the gap and trap them.", "Within 0.3 eV of their top, the valence bands have maxima at Z (one valley, shared by 2 bands) and at a point near k = (0, 0, 0.4) (2 valleys). Here k is in the reciprocal axes of the conventional cell. Valleys with a barrier of under 15 meV between them count as one.", "These bands leave out spin–orbit coupling, which our DFT code can't give with the PAW files that we made to hold 4f in the core. It would change the coefficient wherever it splits or moves a band's edge, and may well split the holes', which several bands share. In VASP's r²SCAN, the bands have an overlap of 1.14 eV with it, and an overlap of 0.97 eV without.", "BoltzTraP2 interpolated the bands from 695 k-points that symmetry leaves distinct, and misses further points in and around the overlap by about 20 meV.", "If the real crystal has a gap, even HSE06 may leave it too narrow or closed, since the structure was relaxed without one, which can move the bonds that set it.", "The undoped crystal's own electrons and holes change the coefficient by 10 μV/K or more up to 10²¹ per cm³ at 300 K, up to 10²¹ at 600 K and up to 10²¹ at 900 K, and the second set's often at heavier doping and lower temperature too. Those values, of which some even have their sign reversed, hang on the overlap, and on giving electrons and holes the same relaxation time.", "The undoped values hang on the overlap, and the coefficient above all on the assumption that electrons and holes have the same relaxation time.", "The values without an axis are for grains of all orientations side by side. It can conduct under 5% as well along c as it does at best, so the coefficient there is of little use, and a few carriers of the other sign can set it.", "No doping that was calculated gives the coefficient the carriers' own sign, so they have no power factor.", "The remaining notes are on the crystal's structure and ground state.", "Another structure of this formula, one built by analogy in space group Pnma, lies 15 meV per atom below the crystal."]}, "run_times": {"this_property": ["Our DFT code, r²SCAN single point with band energies, 6 runs (8 atoms, 384 k-points): from 11 s (bands at 4 k-points) to 30 s (bands at 163 k-points) on 4 vCPUs (Intel Xeon), summing to 1.9 min.", "Our DFT code, r²SCAN single point with band energies, 2 runs (8 atoms, 384 k-points): 9 s (bands at 260 k-points) and 18 s (bands at 267 k-points) on 16 vCPUs (Intel Xeon).", "Gaussian-process model of a hybrid's correction to the bands, 4 runs: 1 to 2 s each on 4 vCPUs (AMD EPYC), summing to 7 s.", "Our DFT code, HSE06 single point with band energies, 3 runs (8 atoms, 64 k-points, light settings): from 2.4 min (bands at 20 k-points) to 5.0 min (bands at 28 k-points) on 16 vCPUs (Intel Xeon), summing to 10 min.", "BoltzTraP2, band interpolation and Boltzmann transport (8 atoms, 11 bands, 695 irreducible k-points): 24 s on 4 vCPUs (AMD EPYC).", "BoltzTraP2, band interpolation and search for valleys (8 atoms, 11 bands, 695 irreducible k-points): 19 s on 4 vCPUs (AMD EPYC).", "Together these used 3.1 vCPU-hours."]}}